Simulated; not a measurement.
{"step": "Al(C2H5)2(Cp)* → Al(C2H5)2* + (Cp)*", "abbreviations": {"Cp": "cyclopentadienyl, C5H5"}, "face": "θ-CuAl₂(101)", "about": "Part of a network of reactions for the thermal atomic layer deposition of CuAl2 on itself. The slab was cut from the crystal at rev-vdW-DF2's lattice (a = 6.044, c = 4.870 Å), and is 6.3 Å thick, with its lowest 42% of atoms held and Al and Cu outermost. In rev-vdW-DF2 its surface energy is 20% above that of the lowest face that was tried, (001), at chemical potentials midway between those of the film's equilibria with its two neighbouring solids. In rev-vdW-DF2's tests of this slab with Cl, CO and an adatom, a finer k-mesh than the energies' moved an energy of adsorption by up to 0.03 eV (2.5%), a wider cell (where the site was the same) by 0.01 eV (1.1%), and more held layers by 0.11 eV (10.4%), where the percentages are of those energies' mean size. By rev-vdW-DF2's static energies this ending would take up more Al even at the film's Al-poor limit, so a lone fragment here binds to a face that would probably be partly covered. The film is taken to be this form of the crystal, though it may grow in another, or be amorphous.", "method": "Plane-wave PAW DFT in our DFT code. rev-vdW-DF2 made the structures and vibrations, from starts that learned potentials proposed, and r²SCAN+rVV10, optB88-vdW and RPBE are single points on those structures. optB88-vdW is close kin to rev-vdW-DF2, so their agreement shows little, and RPBE has no dispersion, so it binds large fragments too weakly. A star marks what is adsorbed. Each fragment is alone in its cell on a clean face, where a film that grows is crowded and rough. Energies are electronic, with no zero-point energy unless they say so. The slab is Al64Cu32, with its lowest 40 atoms held, in a cell of 1.88 nm² by 25 Å, with a dipole correction. Its k-mesh is 2×2 shifted for structures and 2×2 shifted for energies, which are extrapolated from a Gaussian smearing of 0.2 eV. Each energy had a search for lower electronic states. rev-vdW-DF2's also tested for a magnet, and the other methods have spin only where it found one. Wavenumbers are with the slab held still, so by the reduced mass the stretch of a bond to one of its atoms is too low, by up to about half where that atom is much the lighter. Reactants and products are each at their lowest found, and apart, from runs that aren't among those timed here. Free molecules and solids were relaxed in rev-vdW-DF2 too, in cells and meshes of their own, and each method has one cutoff for them and the slab. Atoms count as bonded within 1.22 times the sum of their covalent radii plus 0.1 Å, and hollows of different stacking aren't told apart.", "search": "The learned potential PET-MAD began 32 scans, and refined the lowest, which it also tried at 24 other places. Another learned potential climbed from 32 copies of the lowest tops. DFT tried 2 of the lowest paths, and a lower one may exist. Moves between sites and conformers are taken to be faster than the step. One calculator jumped between all these structures, which is the likely cause of any warning on its trajectory's energy.", "known_errors": ["Against 15 barriers of small molecules on Ru, Rh, Ir and NiAl, derived from measurements (three are those of functionals that match molecular beams, one of them RPBE), the mean absolute error was 0.41 eV (46% of the mean size) in rev-vdW-DF2, 0.50 (55%) in r²SCAN+rVV10, 0.35 (39%) in optB88-vdW and 0.16 (18%) in RPBE. On average rev-vdW-DF2 put the 7 from the gas 0.56 eV (77%) too low, the 5 splittings on the surface 0.29 eV (31%) too low and the 3 recombinations 0.28 eV (22%) too high. In rev-vdW-DF2, 29 differences between them of over 0.2 eV (0.87 on average) were 58% off, and 86% had the right sign. So rev-vdW-DF2 missed our pass mark (0.2 eV and 25%, with differences under 50% off and 85% right in sign). RPBE met it. Trends between faces are barely tested. No measured case had a halogen, a precursor or a large ligand, or was on Mo or a silicide.", "In all 26 whole reactions that were checked against tabulated enthalpies (of metal halides, carbonyls and RuO₄), all four methods put the way from the gaseous precursor to the film too far uphill, by a mean 1.6 to 1.9 eV a molecule (47% to 57% of the mean size). Their spread doesn't show this error, and how it's shared among the steps is unknown.", "A random 162 steps were searched again on PET-MAD alone, about three times as hard and from another seed. In rev-vdW-DF2 its top was over 0.1 eV lower (about 14% of a typical barrier) in 24, and that much higher in 11. Only 10 of the lower ones were converged saddles that lead to the products, and those were at most 0.5 eV lower.", "As a test of the program alone, VASP made r²SCAN+rVV10 single points on the same structures for 1099 steps of smaller fragments without spin. Its barriers differed from our DFT code's by a mean 0.004 eV (0.6% of their mean size), and by at most 0.03."], "outcome": "The top is a saddle that was converged on DFT's forces, with a negative curvature along its mode. DFT relaxations from its two sides gave the structures before and after it. Those could stop at 0.05 eV/Å, so either may be a shelf and no true minimum.", "top_above_the_reactants_eV": {"rev-vdW-DF2": 0.35, "r²SCAN+rVV10": 0.4, "optB88-vdW": 0.36, "RPBE": 0.28, "range": "0.12 eV, 35% of their mean size (0.05 eV without RPBE)"}, "top_above_the_free_molecule_eV": {"rev-vdW-DF2": -1.0, "r²SCAN+rVV10": -1.16, "optB88-vdW": -1.08, "RPBE": 0.34, "range": "1.50 eV, 168% of their mean size (0.16 eV without RPBE)", "signs": "differ, but only by RPBE's"}, "reaction_energy_eV": {"rev-vdW-DF2": -0.1, "r²SCAN+rVV10": -0.15, "optB88-vdW": -0.06, "RPBE": -0.18, "range": "0.12 eV, 98% of their mean size (0.09 eV without RPBE)", "signs": "agree"}, "rates": {"about": "By transition-state theory, at kT/h over the highest in free energy of the top and the two sides, with no tunnelling, diffusion or count of equivalent paths. Where two fragments meet, a constant is per site, and is to be multiplied by both coverages. The adsorbate's atoms vibrate harmonically on a rigid slab, with imaginary modes and those under 50 cm⁻¹ raised to that, which understates the entropy of what is loosely bound.", "°C": [200, 300, 400], "forward": {"rev-vdW-DF2_zero_point_change_to_the_top_eV": 0.01, "rev-vdW-DF2_prefactor_over_the_top_at_300_°C_per_s": "5.1e+12", "log10_rate_constant_per_s": {"rev-vdW-DF2": [8.9, 9.6, 10.0], "r²SCAN+rVV10": [8.4, 9.2, 9.7], "optB88-vdW": [8.7, 9.5, 10.0], "RPBE": [9.6, 10.2, 10.6], "range": [1.2, 1.0, 0.9], "range_without_RPBE": [0.5, 0.4, 0.3]}}, "backward": {"rev-vdW-DF2_zero_point_change_to_the_top_eV": 0.0, "rev-vdW-DF2_prefactor_over_the_top_at_300_°C_per_s": "1.1e+12", "log10_rate_constant_per_s": {"rev-vdW-DF2": [7.3, 8.1, 8.7], "r²SCAN+rVV10": [6.2, 7.2, 8.0], "optB88-vdW": [7.5, 8.3, 8.8], "RPBE": [7.0, 7.9, 8.5], "range": [1.3, 1.1, 0.8], "range_without_RPBE": [1.3, 1.1, 0.8]}}, "from_the_gas": {"about": "Of an ideal gas that is trapped at every collision, and then either leaves or takes this step, on 15 sites a nm².", "collisions_per_site_and_s_at_10_Pa": [6600.0, 6000.0, 5500.0], "log10_chance_per_collision": {"rev-vdW-DF2": [0.0, 0.0, 0.0], "r²SCAN+rVV10": [0.0, 0.0, 0.0], "optB88-vdW": [0.0, 0.0, 0.0], "RPBE": [-9.3, -8.5, -8.0], "range": [9.3, 8.5, 8.0], "range_without_RPBE": [0.0, 0.0, 0.0]}}}, "in_rev-vdW-DF2": {"apart": {"Al(C2H5)2(Cp)*": "Al to 1 Al and 1 Cu; C to 1 Al", "Al(C2H5)2*": "Al to 1 Al and 1 Cu", "(Cp)*": "C to 1 Al; C to 1 Cu"}, "along_the_path": {"before": {"eV_against_the_top_on_the_structures_mesh": -0.36, "parting_Al1–C22_Å": 2.35, "bonded": "Al to 1 Al and 1 Cu; C to 1 Al (×2)"}, "top": {"eV_against_the_top_on_the_structures_mesh": 0.0, "parting_Al1–C22_Å": 3.15, "bonded": "Al to 1 Al and 1 Cu; C to 1 Al (×5)"}, "after": {"eV_against_the_top_on_the_structures_mesh": -0.42, "parting_Al1–C22_Å": 3.63, "bonded": "Al to 1 Al and 1 Cu; C to 1 Cu; C to 1 Al (×2)"}}, "at_the_top": {"bonds_to_the_slab_Å": {"Al1–Cu(s)": [2.53], "Al1–Al(s)": [2.73], "C16–Al(s)": [2.4], "C18–Al(s)": [2.46], "C20–Al(s)": [2.49], "C22–Al(s)": [2.47], "C24–Al(s)": [2.41]}, "own_bonds_Å": {"Al1–C2": 1.99, "C2–C5": 1.53, "Al1–C9": 1.99, "C9–C12": 1.54, "C16–C18": 1.43, "C18–C20": 1.43, "C20–C22": 1.41, "C16–C24": 1.41, "C22–C24": 1.43}, "bader_charge_e": -0.39, "bader_charges_e": {"Al1": 1.8, "C2": -0.65, "C5": 0.03, "C9": -0.67, "C12": 0.04, "C16": -0.21, "C18": -0.23, "C20": -0.16, "C22": -0.18, "C24": -0.19}, "work_function_eV": {"clean": 4.58, "with_it": 4.35}, "d_band_centre_of_the_bonded_atoms_when_clean_eV": -3.3, "largest_move_of_a_slab_atom_Å": 0.43, "wavenumbers_cm-1": "85i 45 48 54 65 69 72 88 89 116 132 138 143 156 172 199 226 242 328 512 529 564 573 588 601 739 760 788 828 832 852 869 882 894 921 929 981 993 998 1003 1049 1055 1119 1153 1159 1207 1208 1239 1338 1344 1361 1366 1384 1389 1411 1421 1430 1441 1447 1455 2875 2885 2901 2912 2922 2926 2954 2961 2971 2990 3085 3117 3120 3134 3154", "structure_Å": "Al1 0.00 0.00 2.03; C2 1.36 0.49 3.40; H3 0.89 1.35 3.92; H4 1.41 -0.30 4.17; C5 2.76 0.88 2.93; H6 3.41 1.21 3.75; H7 3.28 0.05 2.42; H8 2.73 1.71 2.20; C9 -1.86 -0.25 2.71; H10 -2.31 -1.14 2.24; H11 -2.44 0.61 2.30; C12 -2.01 -0.29 4.23; H13 -1.61 0.62 4.71; H14 -1.47 -1.14 4.68; H15 -3.07 -0.38 4.54; C16 2.42 -4.12 2.20; H17 3.47 -4.35 2.03; C18 1.32 -5.03 2.08; H19 1.41 -6.11 1.94; C20 0.13 -4.34 2.42; H21 -0.88 -4.76 2.41; C22 0.48 -3.02 2.78; H23 -0.22 -2.27 3.13; C24 1.89 -2.88 2.64; H25 2.47 -1.98 2.83; Cu(s) 0.52 -0.91 -0.26; Al(s) 0.51 1.61 -0.12; Al(s) 1.10 -3.24 0.40"}}, "notes": ["Whatever has over nine atoms other than H is in a wider cell than the rest. Each energy is taken against its own cell's clean slab.", "No barrier was sought between the gas and its adsorbed state."], "run_times": ["a search for a fragment's poses with the learned potential PET-MAD (121 atoms): 2,170 s on 16 vCPUs (Intel Xeon).", "a search for a step's saddles with the learned potential PET-MAD (121 atoms): 1,952 s on 16 vCPUs (Intel Xeon).", "rev-vdW-DF2 search for a saddle and its ends in our DFT code, with the learned potential PET-MAD choosing the steps, 2 runs (121 atoms): 120 to 807 s each on 16 vCPUs (AMD EPYC).", "rev-vdW-DF2 relaxation of a slab in our DFT code (96 atoms): 142 s on 16 vCPUs (Intel Xeon).", "rev-vdW-DF2 single point on a slab in our DFT code, with a search for lower electronic states, 3 runs (96 to 121 atoms): 40 to 269 s each on 16 vCPUs (Intel Xeon).", "r²SCAN+rVV10 single point on a slab in our DFT code, with a search for lower electronic states, 2 runs (96 to 121 atoms): 136 to 277 s each on 16 vCPUs (Intel Xeon).", "optB88-vdW single point on a slab in our DFT code, with a search for lower electronic states, 2 runs (96 to 121 atoms): 31 to 124 s each on 16 vCPUs (AMD EPYC, Intel Xeon).", "RPBE single point on a slab in our DFT code, with a search for lower electronic states, 2 runs (96 to 121 atoms): 27 to 72 s each on 16 vCPUs (AMD EPYC, Intel Xeon).", "searches for saddles and their ends with a learned potential, and not DFT (121 atoms): 40 s on one shared H100.", "rev-vdW-DF2 force constants of an adsorbate by finite differences in our DFT code, 5 runs (121 atoms): 604 to 1,400 s each on 16 vCPUs (AMD EPYC, Intel Xeon)."]}